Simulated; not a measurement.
{"formula": "BaLa2Se4", "space_group": "Pnma", "property": "relaxed structure and formation energy", "method": {"name": "r²SCAN+rVV10", "program": "dft"}, "notes": ["A learned potential took the relaxation's first steps, and DFT finished it. No distortion of lower symmetry was looked for, except any that an order of spins or orbitals brings, so the crystal may be unstable against one.", "The hull is built from a list of measured and predicted phases of these elements, in the same method. Most of those were relaxed by a learned potential and then loosely by DFT, which in a few left the potential's cell as it was.", "A label such as La1 counts that element's sites, in the structure's order.", "The formation energy is relative to bcc Ba, double hcp La and trigonal Se.", "The gap in r²SCAN+rVV10 is typically 20 to 30% too narrow, by our tests."], "values": {"formation_energy_eV_per_atom": -2.377, "energy_above_hull_meV_per_atom": 6, "cohesive_energy_eV_per_atom": 5.45, "band_gap_eV": 1.82, "gap_is_direct": true, "least_direct_gap_eV": 1.82, "density_g_per_cm3": 5.61, "volume_Å3_per_atom": 30.93, "magnetic_order": "none", "dimensions_of_bonding": 3, "is_polar": false, "nearest_neighbours_Å": {"La–Se": 2.92, "Ba–Se": 3.31}, "neighbours": {"Ba": "8 Se at 3.31 to 3.56 Å", "La1": "7 Se at 2.97 to 3.46 Å", "La2": "6 Se at 2.92 to 3.11 Å [LaSe₆ octahedron, angles 84 to 99°]", "Se1 and Se3": "3 La at 2.92 to 3.11 Å and 2 Ba at 3.31 to 3.56 Å", "Se2": "4 La (1 at 3.08, 2 at 3.11 and 1 at 3.46 Å) and 2 Ba at 3.50 Å", "Se4": "3 La (1 at 2.97 and 2 at 3.04 Å) and 2 Ba at 3.31 Å"}, "lowest_mixture_of_other_formulas": [{"formula": "Ba2La2Se5", "space_group": "Cmce", "share_of_atoms": 0.643, "formation_energy_eV_per_atom": -2.38, "structure_is_from": "Alexandria"}, {"formula": "La2Se3", "space_group": "Pnma", "share_of_atoms": 0.357, "formation_energy_eV_per_atom": -2.356, "structure_is_by_analogy": true}], "energy_above_that_mixture_meV_per_atom": -6}, "structure": {"cell": {"a": 12.42, "b": 4.46, "c": 15.631}, "sites": [["Ba", "4c", 0.2361, 0.25, 0.1573], ["La", "4c", 0.3947, 0.25, 0.4002], ["La", "4c", 0.4378, 0.25, 0.8908], ["Se", "4c", -0.0038, 0.25, 0.2814], ["Se", "4c", 0.1521, 0.25, 0.5095], ["Se", "4c", 0.2254, 0.25, 0.811], ["Se", "4c", 0.4396, 0.25, 0.5867]], "relaxed_in": "r²SCAN+rVV10", "before_relaxation": {"source": "a calculated one from the Alexandria database", "space_group": "Pnma", "cell": {"a": 12.609, "b": 4.478, "c": 15.764}, "sites": [["Ba", "4c", 0.2408, 0.25, 0.1576], ["La", "4c", 0.4015, 0.25, 0.3981], ["La", "4c", 0.4345, 0.25, 0.8922], ["Se", "4c", 0.0006, 0.25, 0.2819], ["Se", "4c", 0.1475, 0.25, 0.5115], ["Se", "4c", 0.2219, 0.25, 0.8141], ["Se", "4c", 0.4357, 0.25, 0.5851]]}}, "notes_on_the_results": {"notes": ["Through its 8 Se, Ba shares faces with 2 Ba and 2 La, edges with 7 La, and corners with 2 Ba and 6 La. Through its 7 Se, La1 shares faces with 2 Ba, edges with 2 Ba and 6 La, and corners with 4 Ba and 3 La. Through its 6 Se, La2 shares edges with 5 Ba and 6 La, and corners with 2 Ba and 3 La (La–Se–La 130 to 179°).", "The crystal lies 6 meV per atom above another structure of this formula, one from the Materials Project in space group I-42d. That structure has a formation energy of −2.383 eV per atom and 28.3 Å³ per atom, and is listed with 14 atoms in its primitive cell. On its own mesh of k-points, that structure's gap is 2.2 eV in r²SCAN+rVV10.", "The relaxed crystal is itself among the listed phases, one built by analogy with a form of BaSm₂Se₄.", "No moments survive from a start with parallel spins.", "The band gap is direct, at Γ."], "on_the_method": {"known_error": "On compounds with a large volume per atom in our tests, it missed measured formation enthalpies by 0.06 eV per atom and volumes by 1.7% on average. Its competing phases and elements may have used any of our builds. Put on one zero, their energies agreed within 0.13 meV per atom in nine of ten, but about one magnetic run in fifty ended in another state."}}, "run_times": {"relaxation_and_ground_state": ["The learned potential PET-MAD, first guess at the structure, which DFT may not use (28 atoms): 14 s on 4 vCPUs (AMD EPYC).", "r²SCAN+rVV10 single point, 2 runs (28 atoms): 10 s (60 k-points) and 21 s (12 k-points, spin-polarised) on 16 vCPUs.", "r²SCAN+rVV10 relaxation (28 atoms, 12 k-points, 7 steps): 12 s on 16 vCPUs (AMD EPYC).", "r²SCAN+rVV10 single point with band energies, 2 runs (28 atoms, 12 k-points): 14 s (bands at 4 k-points) and 52 s (bands at 36 k-points) on 16 vCPUs (Intel Xeon).", "Together these used 30 vCPU-minutes."]}}